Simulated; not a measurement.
{"formula": "AgSiF5", "space_group": "C2/c", "property": "spin–orbit splittings at the band edges", "method": {"name": "r²SCAN with spin–orbit coupling", "program": "dft", "known_error": "In our tests on 11 semiconductors with no atom heavier than tellurium, r²SCAN's split-off energies were typically 5% under the measured ones (in Carrier and Wei, arXiv:cond-mat/0403409), while its gaps are usually too narrow, and its spin splittings have had only one test against measurement (Sakano et al., arXiv:1205.3005)."}, "notes": ["The bands, and so the gap, were made self-consistent with spin–orbit coupling, with no atom moved.", "The crystal has an inversion, which with time reversal keeps every level twofold, so no band's spins are split.", "Coordinates of k are in the reciprocal axes of the conventional cell.", "The remaining notes are on the crystal's structure and ground state.", "r²SCAN puts Cu's and Ag's filled d levels too high, so such a compound's gap is typically 1 to 2 eV too narrow, and can close."], "values": {"r²SCAN_gap_without_the_coupling_eV": 3.7, "r²SCAN_gap_with_the_coupling_eV": 3.59, "valence_top_at": "near k = (0.11, 0, 0.29)", "conduction_bottom_at": "Γ", "valence_spin_splitting_meV": 0, "valence_spin_splitting_coefficient_α_eV_Å": 0, "conduction_spin_splitting_meV": 0, "conduction_spin_splitting_coefficient_α_eV_Å": 0}, "structure": {"cell": {"a": 8.318, "b": 9.614, "c": 6.024, "beta": 126.26}, "sites": [["Ag", "4e", 0, 0.1259, 0.25], ["Si", "4c", 0.25, 0.25, 0], ["F", "4e", 0, 0.6926, 0.25], ["F", "8f", 0.1702, 0.095, 0.0164], ["F", "8f", 0.236, 0.3051, 0.2495]], "relaxed_in": "r²SCAN", "starting_structure": "a calculated one from the Alexandria database"}, "ground_state": {"method": "r²SCAN", "program": "dft", "energy_above_hull_meV_per_atom": 20, "magnetic_order": "none"}, "notes_on_the_results": {"notes": ["Without the coupling, neither edge is a threefold level that lies clear of the other bands, so no split-off energy is given."]}, "run_times": {"this_property": ["r²SCAN+SOC single point with band energies (14 atoms, 48 k-points, with a search for the band edges over many further k-points): 11 s on 16 vCPUs (AMD EPYC)."]}}